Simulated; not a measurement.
{"formula": "BaMn2AsP", "space_group": "I4mm", "property": "magnetic ground state among collinear orders", "method": {"name": "r²SCAN", "program": "dft", "known_error": "On insulators without a U in our tests, it told rightly whether a magnet has a net moment or is an antiferromagnet in 124 of 135, missed measured ordered moments by 0.4 μB on average, and gave an order to 9 of 22 that really have none. Its competing phases and elements may have used any of our builds. Put on one zero, their energies agreed within 0.13 meV per atom in nine of ten, but about one magnetic run in fifty ended in another state."}, "notes": ["The moments are spins alone, and a site's is that within a sphere whose radius is about 0.4 of its atom's shortest bond."], "caution": "Some of these results are doubtful; see the notes after them.", "structure": {"cell": {"a": 4.098, "c": 13.288}, "sites": [["Ba", "2a", 0, 0, 0], ["Mn", "4b", 0, 0.5, 0.2435], ["As", "2a", 0, 0, 0.3562], ["P", "2a", 0, 0, 0.6424]], "relaxed_in": "r²SCAN", "starting_structure": "a calculated one from the Open Quantum Materials Database"}, "values": {"magnetic_order": "antiferromagnetic", "kind_of_order_is_decided_in_this_method": true, "net_moment_μB_per_formula_unit": 0.0, "site_moments_μB": {"Mn": [3.8, -3.8]}, "list_of_orders": [{"order": "the ground state's order (spins opposed in all of the Mn–Mn pairs at 2.90 Å and all at 6.64 Å)", "energy_meV_per_magnetic_atom": -497}, {"order": "spins opposed in all of the Mn–Mn pairs at 2.90 Å and none at 6.64 Å", "energy_meV_per_magnetic_atom": -479}, {"order": "spins opposed in half of the Mn–Mn pairs at 2.90 Å and all at 6.64 Å", "energy_meV_per_magnetic_atom": -382}, {"order": "spins opposed in half of the Mn–Mn pairs at 2.90 Å and none at 6.64 Å", "energy_meV_per_magnetic_atom": -372}, {"order": "parallel spins", "energy_meV_per_magnetic_atom": 0}]}, "ground_state": {"method": "r²SCAN", "program": "dft", "energy_above_hull_meV_per_atom": 3}, "notes_on_the_results": {"notes": ["By their coarse meshes of k-points, the list's energies can be several meV off.", "Spins are opposed in all of the Mn–Mn pairs at 2.90 Å and in none at 4.10 Å. The spins form alternating (101) layers, 2.0 Å apart.", "This is the lowest state found from 23 collinear starts. The list's distances and energies, per Mn, are from rougher runs with fewer k-points, on one structure close to the final one. With the two compared states relaxed and with the full k-points, this state lies 479 meV per Mn below parallel spins. The list leaves out further states, from −18.0 up. In the list, the state at 0 is a metal.", "Without a U, the gap in r²SCAN of a compound with moments on an open d shell can be several times too narrow."]}}